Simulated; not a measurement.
{"formula": "NiInSb", "space_group": "F-43m", "property": "Bader charges", "method": {"name": "r²SCAN, with Bader's analysis of the density", "program": "our DFT code", "known_error": "In our tests on over 100 crystals, our DFT code's and VASP's mean charges of an element differed by 0.01 e in the median, and by about 0.3 e at most, in perchlorates, where our DFT code's match a calculation with all the electrons."}, "notes": ["A Bader charge is not an oxidation state: in a salt it's usually smaller, and in an alloy it also counts how the atoms share the space.", "Our own script averages the atoms' charges, and gives any maximum of the density on a bond between two like atoms of a non-metal or metalloid to those atoms.", "Electrons between the atoms, as in an electride, count as an atom's unless the density has a maximum there.", "The values leave out spin–orbit coupling."], "structure": {"cell": {"a": 6.22}, "sites": [["Ni", "4a", 0, 0, 0], ["In", "4c", 0.25, 0.25, 0.25], ["Sb", "4d", 0.75, 0.75, 0.75]], "relaxed_in": "r²SCAN", "starting_structure": "a calculated one from the Open Quantum Materials Database"}, "values": {"mean_charges_e": {"Ni": -0.37, "In": 0.55, "Sb": -0.18}, "mean_basin_volumes_Å3": {"Ni": 14.7, "In": 19.4, "Sb": 26.1}}, "ground_state": {"method": "r²SCAN", "program": "our DFT code", "energy_above_hull_meV_per_atom": 63, "magnetic_order": "none"}, "run_times": {"this_property": ["Our DFT code, r²SCAN single point with Bader charges (3 atoms, 15×15×15 k-mesh): 11 s on 4 vCPUs (AMD EPYC)."]}}